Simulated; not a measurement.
{"formula": "BaAl2Ge2O8", "space_group": "C2/c", "property": "electric field gradients and quadrupole couplings", "method": {"name": "r²SCAN", "program": "dft", "known_error": "In our tests on 74 crystals, 83 quadrupole couplings of various elements lay typically 10% from the measured ones, and within 25% four times in five, though small ones can be far off."}, "notes": ["The gradients are for atoms at rest. Vzz is the tensor's principal value of largest size. A coupling is the size of eQVzz/h, for the isotope's tabulated quadrupole moment Q (Stone, IAEA, INDC(NDS)-0833, 2021). A site's number counts its element's sites in the structure's order.", "The remaining notes are on the crystal's structure and ground state.", "A real form can lie above another if it is made at high pressure or temperature. DFT can also misrank two forms, as r²SCAN puts rutile above anatase, and hcp Co above bcc.", "The gap in r²SCAN is typically 20 to 30% too narrow, by our tests."], "caution": "Some of these results are doubtful; see the notes after them.", "values": {"sites": {"Ba": {"Vzz_1e21_V_per_m2": -7.3, "asymmetry": 0.68, "isotope": "137Ba", "quadrupole_coupling_size_MHz": 41.7, "highest_NQR_line_MHz": 22.4}, "Al1": {"Vzz_1e21_V_per_m2": 0.78, "asymmetry": 0.94, "Vzz_axis": "at 81° to its shortest bond (to O)", "isotope": "27Al", "quadrupole_coupling_size_MHz": 2.77, "highest_NQR_line_MHz": 0.741}, "Al2": {"Vzz_1e21_V_per_m2": 1.3, "asymmetry": 0.94, "Vzz_axis": "at 83° to its shortest bond (to O)", "isotope": "27Al", "quadrupole_coupling_size_MHz": 4.61, "highest_NQR_line_MHz": 1.23}, "Ge1": {"Vzz_1e21_V_per_m2": 2.69, "asymmetry": 0.92, "isotope": "73Ge", "quadrupole_coupling_size_MHz": 12.8, "highest_NQR_line_MHz": 1.97}, "Ge2": {"Vzz_1e21_V_per_m2": 4.42, "asymmetry": 0.83, "isotope": "73Ge", "quadrupole_coupling_size_MHz": 21.0, "highest_NQR_line_MHz": 3.29}, "O1": {"Vzz_1e21_V_per_m2": 9.09, "asymmetry": 0.35, "isotope": "17O", "quadrupole_coupling_size_MHz": 5.63, "highest_NQR_line_MHz": 1.65}, "O2": {"Vzz_1e21_V_per_m2": 8.84, "asymmetry": 0.34, "isotope": "17O", "quadrupole_coupling_size_MHz": 5.47, "highest_NQR_line_MHz": 1.61}, "O3": {"Vzz_1e21_V_per_m2": 7.61, "asymmetry": 0.12, "isotope": "17O", "quadrupole_coupling_size_MHz": 4.71, "highest_NQR_line_MHz": 1.41}, "O4": {"Vzz_1e21_V_per_m2": 9.07, "asymmetry": 0.35, "isotope": "17O", "quadrupole_coupling_size_MHz": 5.61, "highest_NQR_line_MHz": 1.65}, "O5": {"Vzz_1e21_V_per_m2": 9.18, "asymmetry": 0.35, "isotope": "17O", "quadrupole_coupling_size_MHz": 5.68, "highest_NQR_line_MHz": 1.67}, "O6": {"Vzz_1e21_V_per_m2": 9.22, "asymmetry": 0.28, "isotope": "17O", "quadrupole_coupling_size_MHz": 5.71, "highest_NQR_line_MHz": 1.69}, "O7": {"Vzz_1e21_V_per_m2": 9.11, "asymmetry": 0.31, "isotope": "17O", "quadrupole_coupling_size_MHz": 5.64, "highest_NQR_line_MHz": 1.66}, "O8": {"Vzz_1e21_V_per_m2": 8.08, "asymmetry": 0.42, "isotope": "17O", "quadrupole_coupling_size_MHz": 5.0, "highest_NQR_line_MHz": 1.45}}}, "structure": {"cell": {"a": 13.64, "b": 13.405, "c": 8.829, "beta": 100.95}, "sites": [["Ba", "8f", 0.1843, 0.2497, 0.2112], ["Al", "8f", 0.0769, 0.1308, 0.5255], ["Al", "8f", 0.1367, 0.4305, 0.8914], ["Ge", "8f", 0.0769, 0.3677, 0.5228], ["Ge", "8f", 0.1389, 0.0693, 0.8946], ["O", "8f", 0.0518, 0.3742, 0.9916], ["O", "8f", 0.0524, 0.1238, 0.9919], ["O", "8f", 0.1053, 0.2489, 0.4606], ["O", "8f", 0.1226, 0.4408, 0.3889], ["O", "8f", 0.1267, 0.059, 0.3921], ["O", "8f", 0.142, 0.1192, 0.7142], ["O", "8f", 0.1425, 0.3809, 0.7107], ["O", "8f", 0.249, 0.3826, 0.9987]], "relaxed_in": "r²SCAN", "starting_structure": "a measured one from the Crystallography Open Database"}, "ground_state": {"method": "r²SCAN", "program": "dft", "energy_above_hull_meV_per_atom": 8, "magnetic_order": "none"}, "notes_on_the_results": {"notes": ["By Löwdin's projections, Al1's p orbital along the axis of Vzz holds 0.38 electrons, and the two across it 0.40 each on average; Al2's p orbital along the axis of Vzz holds 0.38 electrons, and the two across it 0.40 each on average. These counts move charge from anions to cations, so they compare only between sites with like neighbours, and to about 0.03 electron. In our tests an imbalance of under 0.2 electron followed the gradient poorly.", "Where the asymmetry is near 1, Vzz's sign and axis say little.", "The remaining notes are on the crystal's structure and ground state.", "The crystal lies 8 meV per atom above another structure of this formula, one built by analogy with a form of BaAl₂Si₂O₈, in space group P2_1/c."]}, "run_times": {"this_property": ["r²SCAN single point with electric field gradients (52 atoms, 54 k-points): 20 s on 16 vCPUs (AMD EPYC).", "r²SCAN single point (52 atoms, 54 k-points): 42 s on 16 vCPUs (AMD EPYC).", "Together these used 17 vCPU-minutes."]}}